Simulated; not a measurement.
{"step": "CH2N* → HCN* + H*", "face": "NiAl(110)", "about": "Part of a network of reactions for the thermal atomic layer deposition of NiAl on itself. The slab was cut from the crystal at rev-vdW-DF2's lattice (a = 2.881 Å), and is 6.2 Å thick, with its lowest 50% of atoms held and Al and Ni outermost. In rev-vdW-DF2 it had the lowest surface energy of 8 endings of 5 low-index faces that aren't polar, each in its smallest cell, at chemical potentials midway between those of the film's equilibria with its two neighbouring solids. In rev-vdW-DF2's tests of this slab with Cl, CO and an adatom, a finer k-mesh than the energies' moved an energy of adsorption by up to 0.02 eV (1.2%), a wider cell (where the site was the same) by 0.01 eV (1.1%), and more held layers by 0.04 eV (2.9%), where the percentages are of those energies' mean size.", "method": "Plane-wave PAW DFT in our DFT code. rev-vdW-DF2 made the structures and vibrations, from starts that learned potentials proposed, and r²SCAN+rVV10, optB88-vdW and RPBE are single points on those structures. optB88-vdW is close kin to rev-vdW-DF2, so their agreement shows little, and RPBE has no dispersion, so it binds large fragments too weakly. A star marks what is adsorbed. Each fragment is alone in its cell on a clean face, where a film that grows is crowded and rough. Energies are electronic, with no zero-point energy unless they say so. The slab is Al32Ni32, with its lowest 32 atoms held, in a cell of 0.94 nm² by 22.5 Å, with a dipole correction. Its k-mesh is 2×2 shifted for structures and 3×3 for energies, which are extrapolated from a Gaussian smearing of 0.2 eV. Each energy had a search for lower electronic states. rev-vdW-DF2's also tested for a magnet, and the other methods have spin only where it found one. Wavenumbers are with the slab held still, so by the reduced mass the stretch of a bond to one of its atoms is too low, by up to about half where that atom is much the lighter. Reactants and products are each at their lowest found, and apart, from runs that aren't among those timed here. Atoms count as bonded within 1.22 times the sum of their covalent radii plus 0.1 Å, and hollows of different stacking aren't told apart.", "search": "The learned potential PET-MAD began 18 scans and 40 guesses with the bonds half made, and refined the lowest, which it also tried at 24 other places. Another learned potential climbed from 32 copies of the lowest tops. DFT tried 2 of the lowest paths, and a lower one may exist. Moves between sites and conformers are taken to be faster than the step. One calculator jumped between all these structures, which is the likely cause of any warning on its trajectory's energy.", "known_errors": ["Against 15 barriers of small molecules on Ru, Rh, Ir and NiAl, derived from measurements (three are those of functionals that match molecular beams, one of them RPBE), the mean absolute error was 0.41 eV (46% of the mean size) in rev-vdW-DF2, 0.50 (55%) in r²SCAN+rVV10, 0.35 (39%) in optB88-vdW and 0.16 (18%) in RPBE. On average rev-vdW-DF2 put the 7 from the gas 0.56 eV (77%) too low, the 5 splittings on the surface 0.29 eV (31%) too low and the 3 recombinations 0.28 eV (22%) too high. In rev-vdW-DF2, 29 differences between them of over 0.2 eV (0.87 on average) were 58% off, and 86% had the right sign. So rev-vdW-DF2 missed our pass mark (0.2 eV and 25%, with differences under 50% off and 85% right in sign). RPBE met it. Trends between faces are barely tested. No measured case had a halogen, a precursor or a large ligand, or was on Mo or a silicide.", "A random 162 steps were searched again on PET-MAD alone, about three times as hard and from another seed. In rev-vdW-DF2 its top was over 0.1 eV lower (about 14% of a typical barrier) in 24, and that much higher in 11. Only 10 of the lower ones were converged saddles that lead to the products, and those were at most 0.5 eV lower.", "As a test of the program alone, VASP made r²SCAN+rVV10 single points on the same structures for 1099 steps of smaller fragments without spin. Its barriers differed from our DFT code's by a mean 0.004 eV (0.6% of their mean size), and by at most 0.03."], "outcome": "The top is a saddle that was converged on DFT's forces, with a negative curvature along its mode. DFT relaxations from its two sides gave the structures before and after it. Those could stop at 0.05 eV/Å, so either may be a shelf and no true minimum.", "top_above_the_reactants_eV": {"rev-vdW-DF2": 1.26, "r²SCAN+rVV10": 1.22, "optB88-vdW": 1.32, "RPBE": 1.44, "range": "0.22 eV, 17% of their mean size (0.10 eV without RPBE)"}, "reaction_energy_eV": {"rev-vdW-DF2": 0.47, "r²SCAN+rVV10": 0.29, "optB88-vdW": 0.56, "RPBE": 0.59, "range": "0.30 eV, 63% of their mean size (0.27 eV without RPBE)", "signs": "agree"}, "rates": {"about": "By transition-state theory, at kT/h over the highest in free energy of the top and the two sides, with no tunnelling, diffusion or count of equivalent paths. Where two fragments meet, a constant is per site, and is to be multiplied by both coverages. The adsorbate's atoms vibrate harmonically on a rigid slab, with imaginary modes and those under 50 cm⁻¹ raised to that, which understates the entropy of what is loosely bound.", "°C": [200, 300, 400], "forward": {"rev-vdW-DF2_zero_point_change_to_the_top_eV": -0.17, "rev-vdW-DF2_prefactor_over_the_top_at_300_°C_per_s": "7.3e+12", "log10_rate_constant_per_s": {"rev-vdW-DF2": [1.2, 3.3, 4.8], "r²SCAN+rVV10": [1.6, 3.7, 5.1], "optB88-vdW": [0.5, 2.7, 4.3], "RPBE": [-0.7, 1.8, 3.5], "range": [2.3, 1.9, 1.6], "range_without_RPBE": [1.1, 1.0, 0.8]}}, "backward": {"rev-vdW-DF2_zero_point_change_to_the_top_eV": 0.0, "rev-vdW-DF2_prefactor_over_the_top_at_300_°C_per_s": "5.3e+12", "log10_rate_constant_per_s": {"rev-vdW-DF2": [4.3, 5.8, 6.8], "r²SCAN+rVV10": [2.8, 4.5, 5.8], "optB88-vdW": [4.5, 6.0, 7.0], "RPBE": [3.6, 5.2, 6.3], "range": [1.7, 1.5, 1.2], "range_without_RPBE": [1.7, 1.5, 1.2]}}}, "in_rev-vdW-DF2": {"apart": {"CH2N*": "C to 1 Ni; N to 2 Al and 1 Ni", "HCN*": "C to 1 Al and 2 Ni; N to 1 Al and 2 Ni", "H*": "H to 1 Al and 2 Ni"}, "along_the_path": {"before": {"eV_against_the_top_on_the_structures_mesh": -1.15, "parting_C1–H3_Å": 1.1, "bonded": "C to 1 Ni; N to 1 Al and 2 Ni"}, "top": {"eV_against_the_top_on_the_structures_mesh": 0.0, "parting_C1–H3_Å": 1.49, "bonded": "C to 1 Al and 1 Ni; H to 1 Ni; N to 1 Al and 2 Ni"}, "after": {"eV_against_the_top_on_the_structures_mesh": -0.73, "parting_C1–H3_Å": 2.78, "bonded": "C to 1 Al and 1 Ni; H to 2 Ni; N to 1 Al and 2 Ni"}}, "at_the_top": {"bonds_to_the_slab_Å": {"C1–Al(s)": [2.04], "C1–Ni(s)": [2.07], "H3–Ni(s)": [1.56], "N4–Al(s)": [1.85], "N4–Ni(s)": [1.92, 2.06]}, "own_bonds_Å": {"C1–H2": 1.1, "C1–N4": 1.39}, "bader_charge_e": -1.69, "bader_charges_e": {"C1": -0.21, "H2": 0.07, "H3": -0.11, "N4": -1.44}, "work_function_eV": {"clean": 4.89, "with_it": 4.54}, "d_band_centre_of_the_bonded_atoms_when_clean_eV": -1.53, "largest_move_of_a_slab_atom_Å": 0.32, "wavenumbers_cm-1": "763i 261 314 377 440 480 606 965 1117 1167 1699 2924", "structure_Å": "C1 0.00 0.00 1.41; H2 -0.06 -0.06 2.51; H3 -0.88 -1.20 1.37; N4 -0.62 1.07 0.80; Al(s) 1.50 -0.51 0.13; Ni(s) -1.30 -0.68 -0.04; Al(s) -2.07 1.97 0.07; Ni(s) 0.70 2.13 -0.10"}}, "run_times": ["a search for a fragment's poses with the learned potential PET-MAD (68 atoms): 111 s on 16 vCPUs (AMD EPYC).", "a search for a step's saddles with the learned potential PET-MAD (68 atoms): 328 s on 16 vCPUs (AMD EPYC).", "rev-vdW-DF2 search for a saddle and its ends in our DFT code, with the learned potential PET-MAD choosing the steps (68 atoms): 457 s on 16 vCPUs (AMD EPYC).", "rev-vdW-DF2 relaxation of a slab in our DFT code (64 atoms): 23 s on 16 vCPUs (AMD EPYC).", "rev-vdW-DF2 single point on a slab in our DFT code, with a search for lower electronic states, 3 runs (64 to 68 atoms): 11 to 215 s each on 16 vCPUs (AMD EPYC).", "r²SCAN+rVV10 single point on a slab in our DFT code, with a search for lower electronic states, 2 runs (64 to 68 atoms): 71 to 100 s each on 16 vCPUs (AMD EPYC).", "optB88-vdW single point on a slab in our DFT code, with a search for lower electronic states, 2 runs (64 to 68 atoms): 18 to 48 s each on 16 vCPUs (AMD EPYC).", "RPBE single point on a slab in our DFT code, with a search for lower electronic states, 2 runs (64 to 68 atoms): 17 to 31 s each on 16 vCPUs (AMD EPYC).", "searches for saddles and their ends with a learned potential, and not DFT (68 atoms): 20 s on one shared H100.", "rev-vdW-DF2 force constants of an adsorbate by finite differences in our DFT code (68 atoms): 238 s on 16 vCPUs (AMD EPYC)."]}